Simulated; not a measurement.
{"title": "On amorphous HfO₂ with 6.7 F per nm², one Hf atom takes 3 HCOO in exchange for the surface's halide", "sort": "ligand exchange", "process": "A model of a step in thermal atomic layer etching. Materials and reagents are varied systematically, so this pair needn't be a known or workable etch.", "surface": "amorphous HfO₂ with 6.7 F per nm². The reacting atom is one of the top Hf atoms, chosen for its bonds to F. As prepared it has 5 F and 1 O as neighbours, of which 1 F is terminal. But the starting surface here is a rebuilt form that a search found, 0.21 eV below the prepared one in r²SCAN+rVV10, in which the Hf atom has 5 F and 1 O as neighbours. An O and an F beside that atom have traded sites.", "notation": "Each energy is that of its equation's right side less the left, so it's negative where energy is released. What isn't in square brackets is a gas.", "series": [{"series": "On fluorides and fluorinated surfaces, a metal atom takes 3 HCOO in exchange for the surface's halide", "what_changes": "the surface", "here": "amorphous HfO₂ with 6.7 F per nm²"}, {"series": "On surfaces of HfO₂ that end in a halide, a metal atom takes 3 HCOO in exchange for the surface's halide", "what_changes": "the face or the site", "here": "amorphous HfO₂ with 6.7 F per nm²"}, {"series": "On amorphous HfO₂ with 6.7 F per nm², one Hf atom takes 3 of an anionic ligand in exchange for the surface's halide", "what_changes": "the ligand", "here": "HCOO"}, {"series": "On amorphous HfO₂ with 6.7 F per nm², one Hf atom takes one HCOO after another", "what_changes": "their number", "here": 3}], "method": {"slab": "The slab was cut from a glass that the learned potential PET-MAD-S 1.6 quenched from the melt, and that r²SCAN+rVV10 relaxed to zero stress. Its lower part is held, and carries three split water molecules. That potential placed the water, and annealed the slab, and r²SCAN+rVV10 then chose among several forms. The top's F atoms took the places of the hydroxyls from four split water molecules. For this record DFT relaxed all but the 49 held atoms of the slab's 97 (Hf₂₈H₆O₅₅F₈), in a periodic cell of 11.05 by 10.82 Å at 92° (1.19 nm²) that is 32.5 Å high.", "dft": "Plane-wave PAW DFT in our DFT code, with a cutoff of 570 eV (around which the plane waves fade out), the Γ point alone, Gaussian smearing of 0.02 eV and a dipole correction. Each gas is one molecule in a box, at the same cutoff. Structures were converged on r²SCAN+rVV10's own forces, to 0.03 eV/Å unless a doubt says otherwise, by our optimiser, in which a learned potential only chooses the next point. Each energy is then a single point with a search for lower electronic states, magnetic ones included. The values in HSE06-D3(BJ), rev-vdW-DF2, RPBE and ωB97M-V are such single points on r²SCAN+rVV10's structures, and not those methods' own minima or saddles. RPBE has no dispersion term, so can put a state that dispersion binds, as it does a large adsorbed molecule, far too high.", "search": "Each changed surface was searched with the potential PET-MAD-S 1.6, learned from r²SCAN without spin, with D3(BJ) added, in 432 to 528 relaxations from random starts, short hot dynamics, ligands placed anew and hops of anions. Only forms in which every ligand is whole and bonded to the reacting atom, and no other metal atom has moved by over 1.6 Å, were counted. Those counts include a deeper search, from new starts and with more moves of anions, for the surface with 2 HCOO on its Hf atom and 2 F fewer, the surface with 3 HCOO on its Hf atom and 3 F fewer and the surface without its Hf atom and 4 F. The vacancy was also searched without the limit on moves, which gained 0.1 eV at most. More starts were then made from these states' forms and their relatives' (with other ligands, or more or fewer, on this slab or a like one), and most were first relaxed and ranked with a second learned potential. Such a start led DFT to the given form of [the starting surface]. This record's counts and times leave out that ranking, and the starts that weren't kept. Molecules' shapes and spins were searched with the learned potential OrbMol-v2. DFT relaxed the lowest one or few of each, and its own lowest is given. A lower form may exist."}, "known_errors": ["This sort missed our check against the temperatures at which chlorosilanes and TiCl₄ begin to etch fluoride powders, which tests only an order. Over 17 cases, the energy of an atom's whole removal from one flat face in r²SCAN+rVV10 put 28 of 38 like pairs (74%) in the measured order, where the mark was 75% and chance gives 50%. Those cases rest on seven slabs, and no other ligand or sort of surface was tested.", "A search with twice the effort and another seed led DFT to a form of one of the changed surfaces over 0.1 eV lower in 11 of 46 repeated cases (by up to 1.33 eV). Those repeats were made without any deeper search. On halides, slabs with 1.5 to 2.1 times the atoms changed 12 cases' energies by 0.076 eV on average (2.1% of their mean size), and by at most 0.22. VASP, on the same structures and where it found the same total moments, changed 26 cases' energies by 0.035 eV on average (1.3% of their mean size), and by at most 0.18. A finer k-mesh changed 24 cases' energies by 0.007 eV on average (0.2% of their mean size), and by at most 0.08.", "With two or more ligands on the atom, one search alone can miss a far lower form. ", "Molecules and crystals passed our check of the changes between like cases, against measured or tabulated enthalpies, which include the vibrations that these energies lack. r²SCAN+rVV10's mean errors, with their shares of the enthalpies' mean size, were 0.17 eV (5%) for 19 sublimations of halides, 0.10 eV (9%) for 13 gaseous dimers and adducts, 0.31 eV (33%) for 9 gas reactions that each exchange two to four F for Cl (half of it from InF₃ alone) and 0.33 eV (35%) for 4 reactions that form gaseous acetylacetonates. In the first two groups its values mostly lie above the enthalpies. On r²SCAN+rVV10's structures the four shares were 4, 8, 50 and 52% in HSE06-D3(BJ); 11, 10, 39 and 46% in rev-vdW-DF2; 43, 42, 41 and 53% in RPBE; 4, 5, 35 and 24% in ωB97M-V.", "Energies are electronic ones, extrapolated to no smearing, with no zero-point, thermal or entropy terms and no spin–orbit coupling. They hold for this slab and coverage, and the slab's size wasn't varied for this case.", "These are differences between minima. No barrier was calculated, nor any decomposition of the ligands, and each gas is the one written molecule, though some would condense or form larger ones."], "doubts": ["This is one patch of 1.2 nm² of one glass, whose sites differ from each other and from other patches'."], "values": [{"quantity": "energy to take up the last ligand from its acid", "definition": "[the surface with 2 HCOO on its Hf atom and 2 F fewer] + HCOOH → [the surface with 3 HCOO on its Hf atom and 3 F fewer] + HF", "eV": {"r²SCAN+rVV10": 0.06, "HSE06-D3(BJ)": 0.06, "rev-vdW-DF2": 0.15, "RPBE": 0.54, "ωB97M-V": 0.07}, "agreement": "The 4 methods with dispersion agree on the sign, and span 0.09 eV. RPBE, without dispersion, has the same sign as r²SCAN+rVV10."}, {"quantity": "energy for the atom to leave with its ligands", "definition": "[the surface with 3 HCOO on its Hf atom and 3 F fewer] → [the surface without its Hf atom and 4 F] + HfF(HCOO)₃", "eV": {"r²SCAN+rVV10": 5.44, "HSE06-D3(BJ)": 5.22, "rev-vdW-DF2": 4.47, "RPBE": 1.93, "ωB97M-V": 5.65}, "agreement": "The 4 methods with dispersion agree on the sign, and span 1.18 eV, or 22% of r²SCAN+rVV10's value. RPBE, without dispersion, has the same sign as r²SCAN+rVV10."}, {"quantity": "energy for the atom to leave as its plain halide", "definition": "[the starting surface] → [the surface without its Hf atom and 4 F] + HfF₄", "eV": {"r²SCAN+rVV10": 4.53, "HSE06-D3(BJ)": 4.27, "rev-vdW-DF2": 3.63, "RPBE": 1.97, "ωB97M-V": 4.66}, "agreement": "The 4 methods with dispersion agree on the sign, and span 1.03 eV, or 23% of r²SCAN+rVV10's value. RPBE, without dispersion, has the same sign as r²SCAN+rVV10."}, {"quantity": "energy of the whole removal from this site", "definition": "[the starting surface] + 3 HCOOH → [the surface without its Hf atom and 4 F] + HfF(HCOO)₃ + 3 HF", "eV": {"r²SCAN+rVV10": 4.91, "HSE06-D3(BJ)": 4.74, "rev-vdW-DF2": 4.26, "RPBE": 3.16, "ωB97M-V": 4.96}, "agreement": "The 4 methods with dispersion agree on the sign, and span 0.70 eV, or 14% of r²SCAN+rVV10's value. RPBE, without dispersion, has the same sign as r²SCAN+rVV10."}], "notes": ["With 2 HCOO, 1 of the surface's own O has changed site. That state's energy includes this, on which the methods can differ much.", "In the search for the surface with 3 HCOO on its Hf atom and 3 F fewer, the learned potential met a form 0.31 eV below its own lowest, in which a ligand was no longer bonded to the reacting atom, and which DFT didn't calculate. That form was passed over, so the state may be metastable.", "With 3 HCOO, 1 of the surface's own O has changed site. That state's energy includes this, on which the methods can differ much.", "Around the vacancy, 1 of the surface's own O has changed site. That state's energy includes this, on which the methods can differ much."], "states": {"about": "All of these are r²SCAN+rVV10's, unless a key names another method. An atom's number is its place in the cell, and a bonded neighbour is any atom within about 1.3 times the sum of the covalent radii. A slab's gap and edges are those of the whole thin slab at its k-points, surface states and underside included, so they aren't the material's own. Where a molecule has no bound empty level, its LUMO is a state of its box. The dipole is the whole cell's, and is positive where its positive end is on top. Numbers differ from state to state. Positions are those of the reacting atom, its ligands and their bonded neighbours, or of the atoms around a vacancy, with the vacuum along +z.", "each": [{"state": "the starting surface", "formula": "Hf₂₈H₆O₅₅F₈", "other_starts_relaxed_by_dft_lie_higher_by_eV": [0.21], "bonded_neighbours_Å": {"Hf55": "F97 1.88, F72 2.07, F94 2.12, F96 2.16, F95 2.20, O81 1.94"}, "bonds_that_tie_it_to_the_surface_Å": {"Hf55": [1.94, 2.07, 2.12, 2.16, 2.2]}, "bader_charges_e": {"Hf55": 2.83}, "gap_eV": {"r²SCAN+rVV10": 4.42, "HSE06-D3(BJ)": 5.53}, "band_edges_from_the_vacuum_eV": {"r²SCAN+rVV10": {"highest_filled": -7.47, "lowest_empty": -3.05}, "HSE06-D3(BJ)": {"highest_filled": -8.19, "lowest_empty": -2.66}}, "dipole_e_Å": -0.63, "positions_Å": "Hf55 4.42 5.08 17.03; F72 5.22 3.18 17.17; O81 6.02 6.02 16.47; F94 3.00 6.65 17.15; F95 2.74 3.65 16.98; F96 3.51 5.46 15.11; F97 4.49 5.29 18.90"}, {"state": "the surface with 2 HCOO on its Hf atom and 2 F fewer", "formula": "Hf₂₈C₂H₈O₅₉F₆", "other_starts_relaxed_by_dft_lie_higher_by_eV": [0.19, 0.19, 0.2], "bonded_neighbours_Å": {"Hf55": "O80 1.95, O96 2.16, O102 2.16, F70 2.06, F95 2.11, F93 2.16, F94 2.18"}, "bonds_that_tie_it_to_the_surface_Å": {"Hf55": [1.95, 2.06, 2.11, 2.16, 2.18]}, "ligands'_bonds_to_metal_atoms_Å": ["HCOO: O96–Hf55 2.16, O98–Hf78 2.15", "HCOO: O100–Hf71 2.21, O102–Hf55 2.16"], "rise_from_its_starting_place_Å": -0.2, "bader_charges_e": {"Hf55": 2.82, "O96": -1.26, "O98": -1.29, "O100": -1.27, "O102": -1.27, "sum over the ligands": -1.44}, "gap_eV": {"r²SCAN+rVV10": 4.02, "HSE06-D3(BJ)": 5.16}, "dipole_e_Å": 0.22}, {"state": "the surface with 3 HCOO on its Hf atom and 3 F fewer", "formula": "Hf₂₈C₃H₉O₆₁F₅", "other_starts_relaxed_by_dft_lie_higher_by_eV": [0.08, 0.1, 0.34], "bonded_neighbours_Å": {"Hf55": "O80 1.94, O101 2.16, O95 2.20, O105 2.20, F70 2.07, F94 2.10, F93 2.11"}, "bonds_that_tie_it_to_the_surface_Å": {"Hf55": [1.94, 2.07, 2.1, 2.11]}, "ligands'_bonds_to_metal_atoms_Å": ["HCOO: O95–Hf55 2.20, O97–Hf78 2.16", "HCOO: O99–Hf71 2.22, O101–Hf55 2.16", "HCOO: O103–Hf73 2.28, O105–Hf55 2.20, O105–Hf73 2.48"], "rise_from_its_starting_place_Å": -0.19, "bader_charges_e": {"Hf55": 2.81, "O95": -1.26, "O97": -1.29, "O99": -1.27, "O101": -1.28, "O103": -1.23, "O105": -1.3, "sum over the ligands": -2.21}, "gap_eV": {"r²SCAN+rVV10": 3.66, "HSE06-D3(BJ)": 4.79}, "band_edges_from_the_vacuum_eV": {"r²SCAN+rVV10": {"highest_filled": -5.94, "lowest_empty": -2.27}, "HSE06-D3(BJ)": {"highest_filled": -6.58, "lowest_empty": -1.79}}, "dipole_e_Å": 0.36, "positions_Å": "Hf55 4.49 5.58 16.84; F70 6.45 5.08 16.40; Hf71 7.44 6.60 15.33; Hf73 4.80 1.42 15.95; Hf78 1.88 3.30 15.14; O80 3.31 5.26 15.33; F93 3.10 7.16 17.06; F94 5.38 7.11 15.71; O95 2.99 4.91 18.30; C96 2.18 3.95 18.24; O97 2.06 3.14 17.29; H98 1.54 3.79 19.12; O99 7.40 7.38 17.41; C100 6.61 7.30 18.37; O101 5.53 6.64 18.42; H102 6.88 7.85 19.28; O103 4.99 1.50 18.22; C104 5.00 2.73 18.36; O105 4.91 3.48 17.33; H106 5.08 3.19 19.36"}, {"state": "HCOOH", "formula": "CH₂O₂", "bonded_neighbours_Å": {"H1": "O2 0.97"}, "bader_charges_e": {"H1": 0.59, "O4": -1.21}}, {"state": "HF", "formula": "HF", "bonded_neighbours_Å": {"H1": "F2 0.92"}, "bader_charges_e": {"H1": 0.72, "F2": -0.72}}, {"state": "the surface without its Hf atom and 4 F", "formula": "Hf₂₇H₆O₅₅F₄", "other_starts_relaxed_by_dft_lie_higher_by_eV": [0.21, 0.35, 0.42], "bonded_neighbours_Å": {"F92": "Hf82 1.91", "Hf82": "F92 1.91, O81 1.96, O67 1.99, O76 2.11, O54 2.18", "Hf77": "O23 2.00, O51 2.01, O73 2.07, O76 2.15, O53 2.24, O64 2.26", "Hf72": "O23 1.98, O57 1.99, O51 2.07, O65 2.08, F80 2.23, F75 2.34", "Hf70": "F69 1.89, O55 2.01, O78 2.05, O60 2.07, O66 2.11", "Hf24": "O44 2.00, O64 2.01, O25 2.02, O51 2.08, O10 2.11, O79 2.23", "O79": "Hf48 1.99, Hf38 2.20, Hf24 2.23", "Hf38": "O34 1.99, O29 2.05, O10 2.09, O55 2.13, O79 2.20, O83 2.29, O44 2.34"}, "gap_eV": {"r²SCAN+rVV10": 4.35, "HSE06-D3(BJ)": 5.45}, "dipole_e_Å": -0.44, "positions_Å": "Hf24 4.00 3.95 12.77; Hf38 6.21 5.76 11.69; Hf70 7.59 6.55 15.21; Hf72 4.60 1.57 15.97; Hf77 2.01 3.12 15.26; O79 4.14 6.14 12.36; Hf82 1.89 7.03 15.51; F92 3.17 6.84 16.91"}, {"state": "HfF(HCOO)₃", "formula": "HfC₃H₃O₆F", "other_starts_relaxed_by_dft_lie_higher_by_eV": [0.1], "bonded_neighbours_Å": {"Hf1": "F2 1.89, O7 2.16, O5 2.17, O11 2.17, O13 2.22, O3 2.22, O9 2.22, C12 2.54, C4 2.54, C8 2.54"}, "bader_charges_e": {"Hf1": 2.76, "F2": -0.69, "O3": -1.24, "O5": -1.23, "O7": -1.23, "O9": -1.24, "O11": -1.23, "O13": -1.25}, "homo_lumo_gap_eV": {"r²SCAN+rVV10": 5.79, "HSE06-D3(BJ)": 7.2}, "positions_Å": "Hf1 7.38 7.75 9.59; F2 6.46 6.53 10.70; O3 8.02 9.02 11.29; C4 7.10 9.83 11.01; O5 6.35 9.60 10.01; H6 6.95 10.73 11.62; O7 6.04 7.88 7.89; C8 6.57 6.86 7.34; O9 7.53 6.28 7.92; H10 6.19 6.49 6.38; O11 9.40 7.02 9.88; C12 9.86 7.90 9.10; O13 9.08 8.73 8.54; H14 10.94 7.95 8.90"}, {"state": "HfF₄", "formula": "HfF₄", "bonded_neighbours_Å": {"Hf1": "F5 1.89, F2 1.89, F4 1.89, F3 1.89"}, "bader_charges_e": {"Hf1": 2.78, "F5": -0.69}}]}, "run_times": ["r²SCAN+rVV10 relaxation in our DFT code, with the learned potential PET-MAD choosing the steps, 20 runs (92 to 106 atoms): 44 to 158 s each on 16 vCPUs (AMD EPYC, AMD EPYC 9755, Intel Xeon).", "r²SCAN+rVV10 single point in our DFT code, with a search for lower electronic states, 20 runs (92 to 106 atoms): 86 to 415 s each on 16 vCPUs (AMD EPYC, AMD EPYC 9755, Intel Xeon).", "search for low forms with the learned potential PET-MAD and D3(BJ), 8 runs (92 to 106 atoms): 970 to 3,118 s each on 16 vCPUs (AMD EPYC, Intel Xeon).", "search for low forms with the learned potential PET-MAD and D3(BJ), 2 runs (92 to 97 atoms): 1,340 to 1,864 s each on 32 vCPUs (AMD EPYC, Intel Xeon).", "rev-vdW-DF2 single point in our DFT code, with a search for lower electronic states, 5 runs (92 to 106 atoms): 72 to 145 s each on 16 vCPUs (AMD EPYC, AMD EPYC 9755, Intel Xeon, Intel Xeon 6975P-C).", "RPBE single point in our DFT code, with a search for lower electronic states, 5 runs (92 to 106 atoms): 41 to 126 s each on 16 vCPUs (AMD EPYC, AMD EPYC 9755, Intel Xeon, Intel Xeon 6975P-C).", "HSE06-D3(BJ) single point in our DFT code, with a search for lower electronic states (97 atoms): 20 s on one H100.", "ωB97M-V single point in our DFT code, with a search for lower electronic states (97 atoms): 52 s on one H100.", "HSE06-D3(BJ) single point in our DFT code, with a search for lower electronic states, 3 runs (92 to 106 atoms): 432 to 1,080 s each on 16 vCPUs (AMD EPYC, AMD EPYC 9755, Intel Xeon).", "ωB97M-V single point in our DFT code, with a search for lower electronic states, 3 runs (92 to 106 atoms): 2,002 to 2,588 s each on 16 vCPUs (AMD EPYC).", "search for a molecule's low forms with the learned potential OrbMol-v2, 4 runs (2 to 14 atoms): 11 to 33 s each on 8 vCPUs (AMD EPYC, Intel Xeon).", "r²SCAN+rVV10 relaxation of a molecule in our DFT code, with the learned potential OrbMol-v2 choosing the steps, 5 runs (2 to 14 atoms): 12 to 52 s each on 16 vCPUs (AMD EPYC).", "r²SCAN+rVV10 single point of a molecule in our DFT code, with a search for lower electronic states, 3 runs (2 to 5 atoms): 32 to 57 s each on 8 vCPUs (AMD EPYC).", "rev-vdW-DF2 single point of a molecule in our DFT code, with a search for lower electronic states, 3 runs (2 to 5 atoms): 18 to 22 s each on 8 vCPUs (AMD EPYC).", "RPBE single point of a molecule in our DFT code, with a search for lower electronic states, 3 runs (2 to 5 atoms): 9 to 13 s each on 8 vCPUs (AMD EPYC).", "HSE06-D3(BJ) single point of a molecule in our DFT code, with a search for lower electronic states, 2 runs (2 to 5 atoms): 19 to 28 s each on 8 vCPUs (AMD EPYC).", "ωB97M-V single point of a molecule in our DFT code, with a search for lower electronic states, 2 runs (2 to 5 atoms): 66 to 72 s each on 8 vCPUs (AMD EPYC).", "HSE06-D3(BJ) single point in our DFT code, with a search for lower electronic states (92 atoms): 20 s on one H200.", "ωB97M-V single point in our DFT code, with a search for lower electronic states (92 atoms): 46 s on one H200.", "r²SCAN+rVV10 single point of a molecule in our DFT code, with a search for lower electronic states, 2 runs (14 atoms): 49 to 75 s each on 16 vCPUs (AMD EPYC, Intel Xeon).", "rev-vdW-DF2 single point of a molecule in our DFT code, with a search for lower electronic states (14 atoms): 38 s on 16 vCPUs (AMD EPYC).", "RPBE single point of a molecule in our DFT code, with a search for lower electronic states (14 atoms): 20 s on 16 vCPUs (AMD EPYC).", "HSE06-D3(BJ) single point of a molecule in our DFT code, with a search for lower electronic states, 2 runs (5 to 14 atoms): 11 to 12 s each on one H200.", "ωB97M-V single point of a molecule in our DFT code, with a search for lower electronic states (14 atoms): 36 s on one H200.", "ωB97M-V single point of a molecule in our DFT code, with a search for lower electronic states (5 atoms): 17 s on one H100."]}